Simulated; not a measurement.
{"material": "amorphous B₀.₉Ti₀.₁O₁.₅₅ on GaP", "family": "amorphous insulators on silicon, germanium and other cubic channels", "design": {"channel": "GaP", "host": "B", "guest": "Ti", "share": 0.1, "nitrogen": 0}, "what": "band alignment of amorphous B₀.₉Ti₀.₁O₁.₅₅ and GaP(001), as the mean of 10 stacks", "method": "A stack is periodic, with two abrupt interfaces on GaP(001), and has no native oxide, interlayer, hydrogen or fixed charge. Both of the channel's faces end in Ga. The insulator has just enough extra anions to take the electrons of the faces' cut bonds. The insulator was melted and quenched between the faces by the learned potential PET-MAD, with every mass set to 25 u, under restraints that keep the channel whole, its back bonds free of anions, the anions apart and the film unpolarised. Then r²SCAN relaxed it for up to about eight steps at one k-point, with the channel's inner planes held, and lined up the two sides by the potentials at their atoms. The insulator's edges are medians over 6 cells of the glass alone, which PET-MAD quenched and r²SCAN relaxed. They are from PBE0 with 1/ε∞ of exact exchange, in one snapshot of PET-MAD's zero-point and 300 K vibrations. The channel's edges are HSE06's at r²SCAN's lattice, with the valence edge raised as spin–orbit coupling raises r²SCAN's. The code is our DFT code, but for the channel's lattice and spin–orbit shift and the glass's ε∞, which are VASP's. The optical permittivity is from r²SCAN in VASP.", "check_against_measurements": {"summary": "This method failed its check, against internal photoemission from one group on 12 channels and photoemission from seven groups on silicon. Between channels, a change in the insulator's conduction edge over the channel's valence edge was 0.68 eV off (root mean square), where 0.5 was allowed and predicting no change gives 0.70. A change of insulator was 0.69 eV off for electrons, against 0.64, and 0.87 for holes, against 0.92. Without silica, both were about twice as far off as predicting no change. Against internal photoemission, the conduction edges of insulators other than silica lay 0.5 eV too low on silicon, on average, and 0.5 eV too high on germanium. Barriers for holes were 0.7 eV too high on average, and Al₂O₃'s and HfO₂'s on silicon 0.9 to 2.3 eV too high. Nine of the alloy channels weren't compared, SiGe among them. The channel's gap, which the barrier for electrons subtracts, is unchecked, as are the density, the permittivity and the bonds.", "properties": {}}, "caveats": ["The potential feels no long-range field, and it sets where the ions near the interface end up, and so the interface's dipole. Melting eight pairs again in r²SCAN moved their mean barriers by up to 0.7 eV, and the standard errors leave that out.", "A stack has a gap if r²SCAN gives it over 0.3 eV at its one k-point. The others are averaged in, and the mean is unsound if they are the majority.", "By our own rule, a cell is partly crystallised if its cations' strongest Bragg peak is over half a perfect crystal's. Glassy ones have 0.15 to 0.4 of it, and some lie between.", "The hybrid's gaps of these glasses can miss those of real films by about 2 eV either way. Silica's is 9.9 eV against a measured 8.9 (Afanas'ev and Stesmans, 2000)."], "percent_of_stacks_with_a_gap": 90.0, "channel_gap_ev": 2.237, "values": {"electron_barrier_ev": 2.242, "hole_barrier_ev": 4.193, "insulator_gap_ev": 8.672, "density_g_cm3": 1.67, "optical_permittivity": 2.12}, "standard_errors_of_sampling": {"electron_barrier_ev": 0.237, "hole_barrier_ev": 0.231, "insulator_gap_ev": 0.121, "density_g_cm3": 0.044, "optical_permittivity": 0.032}, "standard_deviation_between_stacks_ev": 0.686, "with_the_glass_edges_from": {"r2scan": {"electron_barrier_ev": 0.6, "hole_barrier_ev": 1.828}, "hse06": {"electron_barrier_ev": 1.109, "hole_barrier_ev": 2.696}, "dielectric_dependent_pbe0_at_rest": {"electron_barrier_ev": 2.394, "hole_barrier_ev": 4.529}}, "partly_crystallised_but_counted_with_the_rest": {"stacks": "0 of 10", "cells_of_the_glass": "0 of 6"}, "definitions": "The barrier for holes is the channel's valence edge less the insulator's, and that for electrons is the insulator's conduction edge less the channel's. By our own rule, the glass's valence edge passes over one filled level for every 20 anions, which in oxides usually puts it 0.2 to 0.7 eV under the highest, and with nitrogen can put it further. Its conduction edge passes over up to as many empty levels that are spread over fewer than ten atoms.", "run_times": ["r²SCAN and HSE06 on the channel's crystal in our DFT code (8 atoms): 15 s on 16 vCPUs (AMD EPYC).", "melt, quench and vibrations of the glass with PET-MAD, 6 runs (130 atoms): 2,050 to 2,421 s each on 4 vCPUs (Intel Xeon).", "r²SCAN relaxation of the glass in our DFT code, 6 runs (130 atoms): 234 to 874 s each on 16 vCPUs (AMD EPYC).", "levels of the glass in our DFT code, once with HSE06 and twice with dielectric-dependent PBE0, 6 runs (130 atoms): 256 to 439 s each on 16 vCPUs (AMD EPYC).", "melt and quench of the insulator on the channel with PET-MAD, 10 runs (248 atoms): 749 to 1,585 s each on 16 vCPUs (AMD EPYC, Intel Xeon).", "r²SCAN relaxation of the stack in our DFT code, 10 runs (248 atoms): 198 to 351 s each on 16 vCPUs (AMD EPYC, Intel Xeon)."]}